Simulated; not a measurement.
{"material": "amorphous La₆₆Ti₂₁Zr₁₃ oxide", "family": "amorphous high-κ oxides", "design": {"base": "La", "second": "Ti", "second_percent": 21, "third": "Zr", "third_percent": 13, "fourth": null, "fourth_percent": 0, "nitrogen": 0}, "nominal_atomic_percent": {"La": 24.72, "O": 62.55, "Ti": 7.87, "Zr": 4.87}, "method": "One cell of this glass, which learned potentials quenched from the melt and DFT then relaxed. One cell's values scatter about the glass's. Springs kept the hot anions from pairing. So fast a quench leaves more disorder than a real glass has, and the composition may really crystallise or unmix. VASP then calculated the cells in r²SCAN+rVV10 at one k-point, without spin. A cell counts as relaxed if no force is over 0.15 eV/Å. A learned potential proposes how the ions follow a strain or a field, and directions in which it slides are pinned. That can leave one cell's modulus a fifth too high. The moduli are Voigt's averages, an upper bound. Neighbours are counted within 1.32 times the cation's usual distance to its three nearest anions, and their means are over the cations. The mean bond length averages each kind of bond's median. The formation energy is from the elements' crystals and molecules, whose runs had their own cutoff and k-meshes, with no correction. The electrons' responses are plain r²SCAN's. The spectrum is of independent electrons on a finer mesh, with the empty bands raised by HSE06's shift. Tauc's line is fitted where α is 30,000 to 200,000 per cm, and no gap is given where it ends well below the cells' lowest transitions. The index is at 633 nm, from ε∞ in a finite field, with that spectrum's dispersion.", "check_against_measurements": {"summary": "Against measurements on dense films and bulk glasses of oxides and oxynitrides, this method's mean error, and its root-mean-square error in a change, were: density 1% low and 5% (45 cases); Young's modulus 18% low and 21% (29 cases); index 1% high and 3% (34 cases); dielectric constant κ 3% low and 37% (76 cases); Tauc gap 13% low and 23% (31 cases, and 1 with no value). Over amorphous materials of all sorts, they were 1% high and 2% for 50 bond lengths, and 1% high and 13% for 53 coordination numbers. No formation energy or thermal conductivity was compared.", "properties": {"density": {"bar": "met", "least_change_taken_as_resolved": "12%"}, "Young's modulus": {"bar": "missed, with an error in a change of 21% (23% among films), against a bar of 11% and 64% for predicting no change", "least_change_taken_as_resolved": "26%"}, "refractive index": {"bar": "missed, with an error in a change of 4.1% among films, against a bar of 3.5% and 19% for predicting no change", "least_change_taken_as_resolved": "7%"}, "dielectric constant κ": {"bar": "missed, with an error in a change of 37% (45% among films), against a bar of 15% and 90% for predicting no change", "least_change_taken_as_resolved": "57%"}, "Tauc gap": {"bar": "missed, with an error in a change of 23%, against a bar of 9% and 39% for predicting no change", "least_change_taken_as_resolved": "26%"}, "mean bond length": {"bar": "missed, with an error in a change of 2.7% among films, against a bar of 2% and 22% for predicting no change", "least_change_taken_as_resolved": "4%"}, "mean coordination number": {"bar": "missed, with an error in a change of 13% (15% among films), against a bar of 10% and 69% for predicting no change", "least_change_taken_as_resolved": "17%"}}}, "known_limit": "In the comparison with measurements, five of nine films with much La or Zr had a calculated κ of 1.6 to 1.8 times the measured one, though two of LaLuO₃ had a third too little. So a rise in κ that comes from adding either may not be real.", "atoms_in_the_cell": {"La": 24, "O": 62, "Ti": 8, "Zr": 5}, "density_g_per_cm3": 5.917, "youngs_modulus_gpa": 109.727, "mean_coordination": 6.676, "mean_bond_length_angstrom": 2.352, "formation_energy_ev_per_atom": -3.696, "bulk_modulus_gpa": 105.519, "shear_modulus_gpa": 41.354, "failures": [], "structure_from_the_learned_potential": {"cubic_cell_side_angstrom": 11.325, "positions_angstrom": {"La": [[2.014, 6.715, 2.42], [2.202, 3.362, 1.261], [9.855, 0.267, 4.818], [2.231, 0.26, 3.006], [7.549, 9.282, 6.637], [7.864, 3.862, 3.114], [4.14, 3.64, 8.929], [2.05, 1.55, 6.699], [7.926, 3.682, 10.05], [10.06, 5.682, 0.875], [4.199, 8.616, 5.109], [5.451, 5.877, 11.307], [4.776, 10.942, 8.943], [5.904, 0.204, 3.888], [10.003, 6.485, 5.095], [10.182, 3.534, 7.141], [11.056, 9.269, 0.19], [6.811, 5.485, 6.616], [4.107, 3.171, 4.602], [0.889, 9.549, 7.653], [9.233, 0.168, 8.944], [7.564, 7.927, 2.924], [2.278, 6.052, 6.539], [4.594, 9.306, 0.983]], "O": [[6.335, 9.435, 4.739], [9.102, 5.972, 2.952], [0.552, 4.814, 2.565], [9.697, 7.813, 9.543], [2.382, 0.226, 8.669], [5.069, 7.638, 2.975], [11.074, 7.529, 7.075], [10.006, 10.536, 6.985], [8.24, 2.332, 7.838], [0.127, 3.436, 0.02], [7.045, 11.214, 8.067], [6.432, 8.014, 0.284], [4.929, 6.785, 6.639], [0.437, 4.77, 5.691], [9.675, 11.256, 1.524], [3.994, 10.199, 3.091], [11.232, 1.959, 5.724], [0.897, 10.552, 4.894], [3.413, 6.068, 4.393], [0.959, 5.965, 8.814], [6.212, 4.522, 8.685], [8.729, 1.468, 10.877], [0.744, 6.932, 0.393], [6.501, 5.628, 2.051], [5.729, 3.451, 11.115], [3.468, 7.235, 0.568], [9.326, 4.009, 4.952], [1.84, 2.642, 3.739], [7.71, 0.298, 5.588], [10.201, 4.747, 9.477], [10.22, 2.176, 3.017], [8.345, 9.946, 10.518], [0.934, 2.99, 8.517], [9.817, 9.084, 4.099], [9.193, 5.709, 7.32], [3.827, 6.227, 8.987], [5.931, 4.807, 4.453], [1.01, 9.251, 2.316], [2.384, 4.695, 10.589], [9.108, 7.97, 0.857], [5.167, 9.351, 7.263], [2.624, 10.592, 0.148], [6.857, 1.515, 1.899], [3.191, 3.641, 6.704], [6.703, 7.646, 8.77], [5.744, 0.032, 11.166], [6.213, 2.324, 5.391], [7.82, 7.228, 5.369], [4.085, 8.702, 9.701], [1.023, 1.255, 1.031], [3.345, 1.884, 10.778], [6.864, 10.079, 2.122], [2.575, 8.323, 6.821], [0.917, 7.473, 4.444], [3.89, 4.895, 2.07], [3.596, 0.896, 5.101], [7.907, 5.98, 10.769], [5.188, 1.722, 7.886], [4.053, 1.825, 2.311], [0.058, 11.302, 10.148], [1.175, 8.657, 9.711], [8.98, 3.602, 1.049]], "Ti": [[4.944, 7.758, 8.298], [7.993, 7.857, 10.646], [0.296, 9.08, 3.967], [10.405, 6.567, 8.476], [1.844, 0.53, 10.57], [4.998, 5.831, 3.222], [0.722, 4.248, 9.767], [6.808, 1.483, 6.954]], "Zr": [[7.798, 11.162, 0.756], [0.077, 3.508, 4.099], [5.177, 1.781, 0.685], [10.271, 1.883, 0.982], [2.324, 7.101, 10.188]]}}, "structure_relaxed_by_dft": {"cubic_cell_side_angstrom": 11.317, "positions_angstrom": {"La": [[2.082, 6.721, 2.393], [2.23, 3.397, 1.262], [9.857, 0.237, 4.839], [2.226, 0.288, 2.987], [7.475, 9.267, 6.63], [7.861, 3.871, 3.166], [4.131, 3.628, 8.941], [2.057, 1.521, 6.679], [7.938, 3.7, 10.054], [10.098, 5.657, 0.928], [4.075, 8.843, 5.087], [5.485, 5.893, 11.302], [4.762, 10.95, 8.957], [5.915, 0.243, 3.873], [10.015, 6.472, 5.112], [10.169, 3.523, 7.14], [11.126, 9.279, 0.225], [6.732, 5.607, 6.673], [4.128, 3.173, 4.643], [0.863, 9.55, 7.692], [9.215, 0.152, 8.965], [7.499, 7.899, 3.003], [2.305, 6.02, 6.486], [4.585, 9.303, 0.955]], "O": [[6.278, 9.41, 4.707], [9.107, 5.968, 2.987], [0.578, 4.803, 2.589], [9.676, 7.821, 9.566], [2.389, 0.239, 8.663], [4.783, 7.602, 3.04], [11.034, 7.548, 7.082], [10.013, 10.545, 7.005], [8.241, 2.315, 7.861], [0.132, 3.463, 0.047], [7.04, 11.2, 8.073], [6.433, 8.04, 0.223], [4.774, 6.858, 6.377], [0.427, 4.745, 5.722], [9.697, 11.253, 1.557], [4.013, 10.266, 3.007], [11.225, 1.928, 5.748], [0.971, 10.522, 4.92], [3.3, 5.577, 4.293], [0.919, 5.952, 8.794], [6.201, 4.536, 8.708], [8.744, 1.472, 10.887], [0.776, 6.909, 0.412], [6.497, 5.732, 2.1], [5.771, 3.449, 11.128], [3.483, 7.255, 0.489], [9.344, 3.992, 4.953], [1.849, 2.586, 3.779], [7.705, 0.277, 5.576], [10.182, 4.736, 9.471], [10.233, 2.165, 3.041], [8.372, 9.926, 10.567], [0.911, 2.957, 8.535], [9.879, 9.053, 4.131], [9.162, 5.707, 7.329], [3.737, 6.205, 8.8], [5.948, 4.804, 4.456], [1.048, 9.237, 2.347], [2.395, 4.7, 10.547], [9.152, 7.976, 0.966], [5.079, 9.476, 7.178], [2.594, 10.566, 0.138], [6.873, 1.507, 1.925], [3.204, 3.621, 6.74], [6.532, 7.548, 8.35], [5.761, 0.035, 11.171], [6.263, 2.33, 5.382], [7.83, 7.243, 5.345], [4.058, 8.682, 9.622], [1.043, 1.272, 1.007], [3.381, 1.875, 10.78], [6.88, 10.047, 2.135], [2.611, 8.328, 6.94], [1.048, 7.459, 4.485], [3.973, 4.94, 1.877], [3.633, 0.792, 5.124], [7.947, 6.014, 10.791], [5.196, 1.723, 7.879], [4.068, 1.88, 2.332], [0.073, 11.273, 10.125], [1.155, 8.625, 9.718], [8.977, 3.597, 1.075]], "Ti": [[4.75, 7.804, 8.094], [8.111, 7.888, 10.793], [0.36, 9.053, 4.008], [10.376, 6.565, 8.475], [1.84, 0.541, 10.565], [4.945, 5.791, 3.23], [0.71, 4.238, 9.762], [6.814, 1.479, 6.962]], "Zr": [[7.814, 11.162, 0.802], [0.103, 3.496, 4.12], [5.192, 1.794, 0.696], [10.268, 1.9, 1.007], [2.334, 7.077, 10.126]]}}, "run_times": ["melt and quench on the learned potential PET-MAD-S 1.6 (with VASP's single points, to correct its pressure), 6 runs (99 to 104 atoms): 6,145 to 9,306 s each on 4 vCPUs (AMD EPYC, Intel Xeon).", "r²SCAN+rVV10 relaxation in VASP, 6 runs (99 to 104 atoms): 359 to 1,477 s each on 16 vCPUs (AMD EPYC, Intel Xeon).", "r²SCAN response to a field in VASP, 4 runs (99 to 104 atoms): 2,398 to 4,145 s each on 16 vCPUs (AMD EPYC, Intel Xeon).", "r²SCAN+rVV10 force constants in VASP, 4 runs (99 to 104 atoms): 1,089 to 3,893 s each on 16 vCPUs (AMD EPYC, Intel Xeon).", "r²SCAN+rVV10 elastic constants in VASP, 6 runs (99 to 104 atoms): 1,371 to 5,743 s each on 16 vCPUs (AMD EPYC, Intel Xeon).", "HSE06 levels in VASP, 4 runs (99 to 104 atoms): 401 to 632 s each on 16 vCPUs (AMD EPYC, Intel Xeon).", "r²SCAN optical spectrum in VASP, 4 runs (99 to 104 atoms): 1,191 to 1,740 s each on 16 vCPUs (AMD EPYC, Intel Xeon)."]}